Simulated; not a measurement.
{"formula": "TaV5", "space_group": "P6_3/mmc", "property": "relaxed structure and formation energy", "method": {"name": "r²SCAN", "program": "dft", "known_error": "On alloys and other crystals with few anions or none in our tests, it missed measured formation enthalpies by 0.05 eV per atom and volumes by 1.5% on average. Its competing phases and elements may have used any of our builds. Put on one zero, their energies agreed within 0.13 meV per atom in nine of ten, but about one magnetic run in fifty ended in another state."}, "notes": ["A learned potential took the relaxation's first steps, and DFT finished it. No distortion of lower symmetry was looked for, except any that an order of spins or orbitals brings, so the crystal may be unstable against one.", "The values with spin–orbit coupling rest on a further run, with no atom moved. All the others leave it out.", "The hull is built from a list of measured and predicted phases of these elements, in the same method. Most of those were relaxed by a learned potential and then loosely by DFT, which in a few left the potential's cell as it was.", "In our tests the cohesive energies of 22 transition metals missed by 0.4 eV per atom on average, and a compound carries its elements' errors in proportion.", "The states at the Fermi level are averaged over about 0.1 eV.", "A label such as V1 counts that element's sites, in the structure's order.", "The formation energy is relative to bcc Ta and bcc V.", "Our list of phases has no other structure of this formula, so none was compared."], "values": {"formation_energy_eV_per_atom": -0.003, "energy_above_hull_meV_per_atom": 65, "cohesive_energy_eV_per_atom": 5.22, "band_gap_eV": 0.0, "states_at_fermi_level_per_eV_per_atom": 1.11, "unenhanced_sommerfeld_coefficient_mJ_per_K2_per_mol_of_atoms": 2.63, "density_g_per_cm3": 8.45, "volume_Å3_per_atom": 14.28, "magnetic_order": "none", "formation_energy_with_spin_orbit_eV_per_atom": -0.006, "band_gap_with_spin_orbit_eV": 0.0, "states_at_fermi_level_with_spin_orbit_per_eV_per_atom": 1.07, "dimensions_of_bonding": 3, "is_polar": false, "nearest_neighbours_Å": {"V–V": 2.43, "Ta–V": 2.87}, "neighbours": {"Ta": "15 V at 2.87 to 3.04 Å and 1 Ta at 3.03 Å", "V1": "13 V at 2.88 to 2.97 Å and 3 Ta at 3.04 Å", "V2": "9 V (3 at 2.44, 3 at 2.51 and 3 at 2.91 Å) and 3 Ta at 2.92 Å [icosahedron]", "V3": "10 V (2 at 2.44, 4 at 2.49 and 4 at 2.90 Å) and 2 Ta at 2.87 Å [icosahedron]", "V4": "8 V (6 at 2.43 to 2.55 and 2 at 2.88 Å) and 4 Ta at 2.91 Å [icosahedron]"}, "lowest_mixture_of_other_formulas": [{"formula": "TaV2", "space_group": "P6_3/mmc", "share_of_atoms": 0.5, "formation_energy_eV_per_atom": -0.136, "structure_is_by_analogy": true}, {"formula": "V", "share_of_atoms": 0.5}], "energy_above_that_mixture_meV_per_atom": 65}, "structure": {"cell": {"a": 4.972, "c": 16.007}, "sites": [["Ta", "4f", "1/3", "2/3", 0.1553], ["V", "4e", 0, 0, 0.0928], ["V", "4f", "1/3", "2/3", 0.6231], ["V", "6g", 0.5, 0, 0], ["V", "6h", 0.8374, 0.6748, 0.25]], "relaxed_in": "r²SCAN", "before_relaxation": {"source": "a calculated one from the Open Quantum Materials Database", "space_group": "P6_3/mmc", "cell": {"a": 4.969, "c": 16.048}, "sites": [["Ta", "4f", "1/3", "2/3", 0.1551], ["V", "4e", 0, 0, 0.0926], ["V", "4f", "1/3", "2/3", 0.6229], ["V", "6g", 0.5, 0, 0], ["V", "6h", 0.8374, 0.6748, 0.25]]}}, "notes_on_the_results": {"notes": ["The TaV₂ in the mixture lies 15 meV per atom below a measured form, which is in space group Fd-3m (COD 1527465).", "The relaxed crystal is itself among the listed phases, one from OQMD.", "No lower state came from starting with parallel or opposed spins."]}, "run_times": {"relaxation_and_ground_state": ["The learned potential PET-OMat, first guess at the structure, which DFT may not use (24 atoms): 9 s on 4 vCPUs (Intel Xeon).", "r²SCAN single point, 22 runs: from 21 s (24 atoms, 147 k-points, light settings) to 12 min (24 atoms, 147 k-points, spin-polarised, light settings) on 4 vCPUs, summing to 49 min.", "r²SCAN single point (48 atoms, 98 k-points, spin-polarised, light settings): 4.7 min on 16 vCPUs (AMD EPYC).", "r²SCAN relaxation (24 atoms, 192 k-points, 6 steps): 1.9 min on 4 vCPUs (Intel Xeon Platinum 8259CL).", "r²SCAN single point with band energies (24 atoms, 192 k-points, bands at 78 k-points): 98 s on 4 vCPUs (Intel Xeon 6975P-C).", "r²SCAN single point with density of states (24 atoms, 72 k-points, 576-point k-mesh for the density of states): 2.5 min on 4 vCPUs (AMD EPYC 7R43).", "r²SCAN+SOC single point with density of states (24 atoms, 72 k-points, 576-point k-mesh for the density of states): 32 s on 16 vCPUs (AMD EPYC).", "Together these used 5.1 vCPU-hours."]}}